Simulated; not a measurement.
{"formula": "Hg2P3Cl", "space_group": "C2/c", "property": "Seebeck coefficient against doping and temperature", "of": {"carriers": "holes"}, "method": {"name": "Boltzmann equation at a constant relaxation time, on r²SCAN's bands with spin–orbit coupling", "program": "The DFT code and BoltzTraP2 26.3.1", "known_error": "In our only tests with gaps over 1 eV in r²SCAN, on three oxides and TiCoSb, whose gaps reach 2.2 eV, it fell short of all 14 measured coefficients, typically by a third."}, "notes": ["BoltzTraP2 interpolated the bands from 379 k-points that symmetry leaves distinct, and misses further points near the edges by about 1 meV.", "Each mass is that of one parabolic band with as many holes and the same conductivity or Seebeck coefficient.", "The values without an axis are for grains of all orientations side by side. In so low a symmetry the axes are the conductivity's principal ones, which are found anew at each doping and temperature.", "While one sign of carrier conducts, the coefficient depends on how the relaxation time changes with energy, and not on its length. The second set of values has scattering in proportion to the density of states, which in doped crystals missed measurements by more, nearly always falling short, and sometimes had the wrong sign.", "The highest power factor is sought among the dopings of 10¹⁷ to 10²¹ per cm³ that give the coefficient the carriers' own sign, and leave the Fermi level within 0.5 eV of the gap.", "Doping only moves the Fermi level in the static crystal's bands, which is crude at 10²¹ per cm³. Phonon drag and polarons are left out, and whether the crystal can be so doped or so heated isn't calculated.", "The remaining notes are on the crystal's structure and ground state.", "The gap in r²SCAN is typically 20 to 30% too narrow, by our tests."], "structure": {"cell": {"a": 7.902, "b": 8.888, "c": 7.697, "beta": 97.99}, "sites": [["Hg", "8f", 0.2238, 0.1352, 0.1673], ["P", "4e", 0, 0.306, 0.25], ["P", "8f", 0.117, 0.4426, 0.4736], ["Cl", "4e", 0, 0.8722, 0.25]], "relaxed_in": "r²SCAN", "starting_structure": "a calculated one from the Materials Project"}, "values": {"net_doping_per_cm3": [1e+18, 1e+19, 1e+20, 1e+21], "seebeck_coefficient_microvolt_per_K": {"300 K": [498, 304, 134, 43], "600 K": [602, 405, 217, 86], "900 K": [666, 469, 277, 118]}, "seebeck_coefficient_with_scattering_by_density_of_states_microvolt_per_K": {"300 K": [428, 236, 82, -2], "600 K": [528, 331, 146, 16], "900 K": [584, 389, 197, 42]}, "seebeck_coefficient_by_axis_microvolt_per_K": {"best conducting": {"300 K": [499, 304, 133, 36], "600 K": [595, 398, 209, 77], "900 K": [655, 458, 266, 111]}, "second": {"300 K": [495, 301, 132, 46], "600 K": [604, 407, 220, 86], "900 K": [667, 470, 278, 113]}, "third": {"300 K": [500, 306, 138, 50], "600 K": [614, 417, 230, 99], "900 K": [683, 487, 295, 131]}}, "conductivity_over_relaxation_time_1e18_per_ohm_m_s": {"300 K": [0.044, 0.44, 4.1, 26], "600 K": [0.037, 0.37, 3.5, 24], "900 K": [0.03, 0.3, 2.9, 22]}, "conductivity_over_relaxation_time_by_axis_1e18_per_ohm_m_s": {"best conducting": {"300 K": [0.064, 0.63, 5.9, 32], "600 K": [0.052, 0.52, 4.9, 31], "900 K": [0.041, 0.41, 3.9, 28]}, "second": {"300 K": [0.039, 0.38, 3.5, 24], "600 K": [0.032, 0.32, 3.0, 22], "900 K": [0.027, 0.27, 2.6, 20]}, "third": {"300 K": [0.03, 0.3, 2.8, 21], "600 K": [0.026, 0.26, 2.5, 20], "900 K": [0.023, 0.23, 2.3, 19]}}, "undoped_seebeck_coefficient_microvolt_per_K": {"900 K": -225}, "undoped_seebeck_coefficient_with_scattering_by_density_of_states_microvolt_per_K": {"900 K": -539}, "undoped_seebeck_coefficient_by_axis_microvolt_per_K": {"best conducting": {"900 K": -142}, "second": {"900 K": -344}, "third": {"900 K": -204}}, "undoped_conductivity_over_relaxation_time_1e18_per_ohm_m_s": {"900 K": 0.0015}, "undoped_conductivity_over_relaxation_time_by_axis_1e18_per_ohm_m_s": {"best conducting": {"900 K": 0.0018}, "second": {"900 K": 0.0015}, "third": {"900 K": 0.0013}}, "undoped_carriers_of_each_sign_per_cm3": {"900 K": 1.8e+16}, "fermi_level_below_the_valence_band_top_eV": {"300 K": [-0.08, -0.02, 0.06, 0.25], "600 K": [-0.23, -0.11, 0.02, 0.23], "900 K": [-0.41, -0.23, -0.04, 0.2]}, "conductivity_mass_in_electron_masses": {"300 K": [0.64, 0.64, 0.69, 1.1], "600 K": [0.76, 0.76, 0.81, 1.2], "900 K": [0.93, 0.93, 0.97, 1.3]}, "seebeck_mass_in_electron_masses": {"300 K": [1.0, 1.0, 1.1, 1.5], "600 K": [1.2, 1.2, 1.2, 1.5], "900 K": [1.3, 1.3, 1.3, 1.5]}, "highest_power_factor_over_relaxation_time_1e10_W_per_m_K2_s": {"300 K": 7.3, "600 K": 19, "900 K": 32}, "doping_at_that_power_factor_per_cm3": {"300 K": 1e+20, "600 K": 3e+20, "900 K": 6e+20}, "seebeck_coefficient_at_that_power_factor_microvolt_per_K": {"300 K": 131, "600 K": 137, "900 K": 149}, "gap_of_these_bands_eV": 1.37}, "ground_state": {"method": "r²SCAN", "program": "dft", "energy_above_hull_meV_per_atom": 0, "magnetic_order": "none"}, "notes_on_the_results": {"notes": ["The bands have a gap of 1.37 eV, against a gap of 1.38 eV without spin–orbit coupling.", "Within 0.3 eV of their top, the valence bands have maxima at a point near k = (0.85, 0.02, −0.29) (2 valleys). Here k is in the reciprocal axes of the conventional cell. Valleys with a barrier of under 15 meV between them count as one.", "The undoped values hang on the gap, and the coefficient above all on the assumption that electrons and holes have the same relaxation time. At 900 K they hold only for a perfect crystal, since a real one's defects can outnumber so few carriers. At 300 and 600 K the gap is too wide for the sums to give them."]}, "run_times": {"this_property": ["r²SCAN+SOC single point with band energies, 3 runs (12 atoms, 36 k-points): from 18 s (bands at 57 k-points) to 46 s (bands at 228 k-points) on 16 vCPUs (AMD EPYC), summing to 99 s.", "BoltzTraP2, band interpolation and Boltzmann transport (12 atoms, 8 bands, 379 irreducible k-points): 5 s on 4 vCPUs (AMD EPYC).", "BoltzTraP2, band interpolation and search for valleys (12 atoms, 8 bands, 379 irreducible k-points): 3 s on 4 vCPUs (AMD EPYC).", "Together these used 27 vCPU-minutes."]}}